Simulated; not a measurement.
{"step": "2 NH2* → NH3* + NH*", "face": "Ir(211)", "about": "Part of a network of reactions for the thermal atomic layer deposition of Ir on itself. The slab was cut from the crystal at rev-vdW-DF2's lattice (a = 3.859 Å), and is 8.5 Å thick, with its lowest 50% of atoms held. It has (111) terraces three atoms wide, between (100) steps. In rev-vdW-DF2's tests of this slab with Cl, CO and an adatom, a finer k-mesh than the energies' moved an energy of adsorption by up to 0.008 eV (0.4%), a wider cell (where the site was the same) by 0.009 eV (0.5%), and more held layers by 0.02 eV (1.2%), where the percentages are of those energies' mean size.", "method": "Plane-wave PAW DFT in our DFT code. rev-vdW-DF2 made the structures and vibrations, from starts that learned potentials proposed, and r²SCAN+rVV10, optB88-vdW and RPBE are single points on those structures. optB88-vdW is close kin to rev-vdW-DF2, so their agreement shows little, and RPBE has no dispersion, so it binds large fragments too weakly. A star marks what is adsorbed. Each fragment is alone in its cell on a clean face, where a film that grows is crowded and rough. Energies are electronic, with no zero-point energy unless they say so. The slab is Ir72, with its lowest 36 atoms held, in a cell of 1.09 nm² by 25 Å, with a dipole correction. Its k-mesh is 2×2 shifted for structures and 3×3 shifted for energies, which are extrapolated from a Gaussian smearing of 0.2 eV. Each energy had a search for lower electronic states. rev-vdW-DF2's also tested for a magnet, and the other methods have spin only where it found one. Wavenumbers are with the slab held still, so by the reduced mass the stretch of a bond to one of its atoms is too low, by up to about half where that atom is much the lighter. Reactants and products are each at their lowest found, and apart, from runs that aren't among those timed here. Atoms count as bonded within 1.22 times the sum of their covalent radii plus 0.1 Å, and hollows of different stacking aren't told apart.", "search": "The learned potential PET-MAD began 18 scans and 40 guesses with the bonds half made, and refined the lowest, which it also tried at 24 other places. Another learned potential climbed from 32 copies of the lowest tops. DFT tried 4 of the lowest paths, and a lower one may exist. Moves between sites and conformers are taken to be faster than the step. One calculator jumped between all these structures, which is the likely cause of any warning on its trajectory's energy.", "known_errors": ["Against 15 barriers of small molecules on Ru, Rh, Ir and NiAl, derived from measurements (three are those of functionals that match molecular beams, one of them RPBE), the mean absolute error was 0.41 eV (46% of the mean size) in rev-vdW-DF2, 0.50 (55%) in r²SCAN+rVV10, 0.35 (39%) in optB88-vdW and 0.16 (18%) in RPBE. On average rev-vdW-DF2 put the 7 from the gas 0.56 eV (77%) too low, the 5 splittings on the surface 0.29 eV (31%) too low and the 3 recombinations 0.28 eV (22%) too high. In rev-vdW-DF2, 29 differences between them of over 0.2 eV (0.87 on average) were 58% off, and 86% had the right sign. So rev-vdW-DF2 missed our pass mark (0.2 eV and 25%, with differences under 50% off and 85% right in sign). RPBE met it. Trends between faces are barely tested. No measured case had a halogen, a precursor or a large ligand, or was on Mo or a silicide.", "A random 162 steps were searched again on PET-MAD alone, about three times as hard and from another seed. In rev-vdW-DF2 its top was over 0.1 eV lower (about 14% of a typical barrier) in 24, and that much higher in 11. Only 10 of the lower ones were converged saddles that lead to the products, and those were at most 0.5 eV lower.", "As a test of the program alone, VASP made r²SCAN+rVV10 single points on the same structures for 1099 steps of smaller fragments without spin. Its barriers differed from our DFT code's by a mean 0.004 eV (0.6% of their mean size), and by at most 0.03."], "outcome": "The top is a saddle that was converged on DFT's forces, with a negative curvature along its mode. DFT relaxations from its two sides gave the structures before and after it. Those could stop at 0.05 eV/Å, so either may be a shelf and no true minimum.", "top_above_the_reactants_eV": {"rev-vdW-DF2": 1.51, "r²SCAN+rVV10": 1.62, "optB88-vdW": 1.51, "RPBE": 1.59, "range": "0.11 eV, 7% of their mean size (0.11 eV without RPBE)"}, "reaction_energy_eV": {"rev-vdW-DF2": 0.72, "r²SCAN+rVV10": 0.78, "optB88-vdW": 0.71, "RPBE": 0.67, "range": "0.11 eV, 15% of their mean size (0.07 eV without RPBE)", "signs": "agree"}, "rates": {"about": "By transition-state theory, at kT/h over the highest in free energy of the top and the two sides, with no tunnelling, diffusion or count of equivalent paths. Where two fragments meet, a constant is per site, and is to be multiplied by both coverages. The adsorbate's atoms vibrate harmonically on a rigid slab, with imaginary modes and those under 50 cm⁻¹ raised to that, which understates the entropy of what is loosely bound.", "°C": [200, 300, 400], "forward": {"rev-vdW-DF2_zero_point_change_to_the_top_eV": -0.14, "rev-vdW-DF2_prefactor_over_the_top_at_300_°C_per_s": "2.8e+12", "log10_rate_constant_per_s": {"rev-vdW-DF2": [-2.2, 0.4, 2.2], "r²SCAN+rVV10": [-3.3, -0.5, 1.4], "optB88-vdW": [-2.1, 0.4, 2.3], "RPBE": [-2.9, -0.2, 1.7], "range": [1.2, 0.9, 0.9], "range_without_RPBE": [1.2, 0.9, 0.9]}}, "backward": {"rev-vdW-DF2_zero_point_change_to_the_top_eV": -0.11, "rev-vdW-DF2_prefactor_over_the_top_at_300_°C_per_s": "2.7e+11", "log10_rate_constant_per_s": {"rev-vdW-DF2": [4.1, 5.4, 6.2], "r²SCAN+rVV10": [3.6, 4.9, 5.9], "optB88-vdW": [4.1, 5.3, 6.2], "RPBE": [2.8, 4.3, 5.4], "range": [1.3, 1.1, 0.8], "range_without_RPBE": [0.5, 0.5, 0.3]}}}, "in_rev-vdW-DF2": {"apart": {"NH2*": "N to 2 Ir", "NH3*": "N to 1 Ir", "NH*": "N to 2 Ir"}, "along_the_path": {"before": {"eV_against_the_top_on_the_structures_mesh": -0.14, "parting_N1–H2_Å": 1.04, "forming_H2–N4_Å": 2.02, "bonded": "N to 2 Ir; N to 1 Ir"}, "top": {"eV_against_the_top_on_the_structures_mesh": 0.0, "parting_N1–H2_Å": 1.24, "forming_H2–N4_Å": 1.38, "bonded": "N to 2 Ir; N to 1 Ir"}, "after": {"eV_against_the_top_on_the_structures_mesh": -0.63, "parting_N1–H2_Å": 2.5, "forming_H2–N4_Å": 1.03, "bonded": "N to 2 Ir; N to 1 Ir"}}, "at_the_top": {"bonds_to_the_slab_Å": {"N1–Ir(s)": [2.04, 2.04], "N4–Ir(s)": [2.08]}, "own_bonds_Å": {"N1–H2": 1.24, "N1–H3": 1.03, "N4–H5": 1.03, "N4–H6": 1.03}, "bader_charge_e": -0.45, "bader_charges_e": {"N1": -1.03, "H2": 0.48, "H3": 0.38, "N4": -1.0, "H5": 0.36, "H6": 0.36}, "work_function_eV": {"clean": 5.53, "with_it": 4.96}, "d_band_centre_of_the_bonded_atoms_when_clean_eV": -2.03, "largest_move_of_a_slab_atom_Å": 0.1, "wavenumbers_cm-1": "1228i 169 191 357 430 465 551 614 783 786 823 873 1377 1485 1586 3340 3350 3429", "structure_Å": "N1 0.00 0.00 1.56; H2 -0.77 -0.94 1.80; H3 0.45 0.55 2.31; N4 -1.60 -1.96 1.40; H5 -1.30 -2.90 1.66; H6 -2.59 -1.86 1.66; Ir(s) 1.16 -0.76 0.07; Ir(s) -0.98 0.99 0.07; Ir(s) -1.34 -1.64 -0.64"}}, "run_times": ["a search for a fragment's poses with the learned potential PET-MAD (75 atoms): 74 s on 16 vCPUs (AMD EPYC).", "a search for a step's saddles with the learned potential PET-MAD (78 atoms): 2,530 s on 16 vCPUs (AMD EPYC 9755).", "rev-vdW-DF2 search for a saddle and its ends in our DFT code, with the learned potential PET-MAD choosing the steps, 2 runs (78 atoms): 711 to 1,379 s each on 16 vCPUs (AMD EPYC 9755).", "rev-vdW-DF2 relaxation of a slab in our DFT code (72 atoms): 37 s on 16 vCPUs (AMD EPYC).", "rev-vdW-DF2 single point on a slab in our DFT code, with a search for lower electronic states, 3 runs (72 to 78 atoms): 23 to 683 s each on 16 vCPUs (AMD EPYC, AMD EPYC 9755).", "r²SCAN+rVV10 single point on a slab in our DFT code, with a search for lower electronic states, 2 runs (72 to 78 atoms): 120 to 436 s each on 16 vCPUs (AMD EPYC, AMD EPYC 9755).", "optB88-vdW single point on a slab in our DFT code, with a search for lower electronic states, 2 runs (72 to 78 atoms): 48 to 98 s each on 16 vCPUs (AMD EPYC, AMD EPYC 9755).", "RPBE single point on a slab in our DFT code, with a search for lower electronic states, 2 runs (72 to 78 atoms): 37 to 89 s each on 16 vCPUs (AMD EPYC, AMD EPYC 9755).", "searches for saddles and their ends with a learned potential, and not DFT (78 atoms): 17 s on one shared H100.", "rev-vdW-DF2 force constants of an adsorbate by finite differences in our DFT code (78 atoms): 1,906 s on 16 vCPUs (Intel Xeon Platinum 8488C)."]}